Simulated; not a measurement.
{"formula": "AgC4N3", "space_group": "Ima2", "property": "spin–orbit splittings at the band edges", "method": {"name": "r²SCAN with spin–orbit coupling", "program": "dft", "known_error": "In our tests on 11 semiconductors with no atom heavier than tellurium, r²SCAN's split-off energies were typically 5% under the measured ones (in Carrier and Wei, arXiv:cond-mat/0403409), while its gaps are usually too narrow, and its spin splittings have had only one test against measurement (Sakano et al., arXiv:1205.3005)."}, "notes": ["The bands, and so the gap, were made self-consistent with spin–orbit coupling, with no atom moved.", "Coordinates of k are in the reciprocal axes of the conventional cell.", "The remaining notes are on the crystal's structure and ground state.", "The gap in r²SCAN+rVV10 is typically 20 to 30% too narrow, by our tests."], "structure": {"cell": {"a": 7.871, "b": 9.46, "c": 6.376}, "sites": [["Ag", "4b", 0.25, 0.1395, 0], ["C", "4b", 0.25, 0.5525, 0.0733], ["C", "4b", 0.25, 0.6247, 0.8824], ["C", "8c", 0.0955, 0.6599, 0.7889], ["N", "4b", 0.25, 0.0054, 0.7336], ["N", "8c", 0.0355, 0.1893, 0.2169]], "relaxed_in": "r²SCAN+rVV10", "starting_structure": "a measured one from the Crystallography Open Database"}, "values": {"r²SCAN_gap_without_the_coupling_eV": 3.7, "r²SCAN_gap_with_the_coupling_eV": 3.69, "valence_top_at": "near k = (0.38, 0.04, 0)", "conduction_bottom_at": "zone-boundary point k = (0, 0.5, 0.5)", "valence_spin_splitting_meV": 7, "conduction_spin_splitting_meV": 0, "conduction_spin_splitting_coefficient_α_eV_Å": "under 0.05"}, "ground_state": {"method": "r²SCAN+rVV10", "program": "dft", "energy_above_hull_meV_per_atom": 525, "magnetic_order": "none"}, "notes_on_the_results": {"notes": ["Without the coupling, neither edge is a threefold level that lies clear of the other bands, so no split-off energy is given.", "Spins at the valence edge: the band's two branches lie 7.0 meV apart. The edge is a valley away from the k-points at which time reversal makes them meet, so it has no linear coefficient. Of such points the band comes nearest to the edge at the zone-boundary point k = (0.5, 0.5, 0), 3.3 meV lower, near which its branches part by 2αk, with α of 0.10 eV Å along [2 −1 0] and next to nothing across it.", "Spins at the conduction edge: the band's two branches lie within 1 meV of each other. Near the zone-boundary point k = (0, 0.5, 0.5) they have no splitting that is linear in k, or one with a coefficient under 0.05 eV Å. The fit gives about 0.030, which is too small to be resolved here."]}, "run_times": {"this_property": ["r²SCAN single point, 2 runs (16 atoms): 7 s (45 k-points) and 17 s (160 k-points) on 4 vCPUs.", "r²SCAN single point with band energies, 3 runs (16 atoms, 45 k-points): from 9 s (bands at 22 k-points) to 31 s (bands at 52 k-points) on 4 vCPUs, summing to 55 s.", "r²SCAN+SOC single point with band energies (16 atoms, 45 k-points, with a search for the band edges over many further k-points): 24 s on 16 vCPUs (AMD EPYC).", "Together these used 12 vCPU-minutes."]}}